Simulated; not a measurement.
{"formula": "LaAg2Sn", "space_group": "P6_3/mmc", "property": "Bader charges", "method": {"name": "r²SCAN, with Bader's analysis of the density", "program": "our DFT code", "known_error": "In our tests on over 100 crystals, our DFT code's and VASP's mean charges of an element differed by 0.01 e in the median, and by about 0.3 e at most, in perchlorates, where our DFT code's match a calculation with all the electrons."}, "notes": ["A Bader charge is not an oxidation state: in a salt it's usually smaller, and in an alloy it also counts how the atoms share the space.", "Our own script averages the atoms' charges, and gives any maximum of the density on a bond between two like atoms of a non-metal or metalloid to those atoms.", "Electrons between the atoms, as in an electride, count as an atom's unless the density has a maximum there.", "The values leave out spin–orbit coupling."], "values": {"mean_charges_e": {"La": 1.55, "Ag": -0.59, "Sn": -0.37}, "mean_basin_volumes_Å3": {"La": 22.8, "Ag": 22.6, "Sn": 28.6}}, "structure": {"cell": {"a": 4.814, "c": 9.629}, "sites": [["La", "2c", "1/3", "2/3", 0.25], ["Ag", "4f", "1/3", "2/3", 0.5942], ["Sn", "2a", 0, 0, 0]], "relaxed_in": "r²SCAN", "starting_structure": "a calculated one from the Alexandria database"}, "ground_state": {"method": "r²SCAN", "program": "our DFT code", "energy_above_hull_meV_per_atom": 107, "magnetic_order": "none"}, "run_times": {"this_property": ["Our DFT code, r²SCAN single point with Bader charges (8 atoms, 500 k-points): 25 s on 4 vCPUs (Intel Xeon)."]}}